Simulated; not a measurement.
{"material": "amorphous Mg₀.₆Al₀.₄O₁.₂ on monolayer MoS₂", "family": "amorphous insulators on monolayer channels", "design": {"channel": "MoS2", "host": "Mg", "guest": "Al", "share": 0.4, "nitrogen": 0}, "what": "one periodic stack of amorphous Mg₀.₆Al₀.₄O₁.₂ and monolayer MoS₂, with two interfaces", "formula": "Al26Mg39Mo12H8O82S24", "method": "A stack is periodic, with one perfect trigonal prismatic sheet of 12 formula units between the two faces of a film of the insulator. The film was melted and quenched alone by the learned potential PET-MAD, with every mass set to 25 u, and four hydrogens on each face, which extra anions balance (two H₂O in an oxide). Restraints kept it within 21 Å, the anions apart, and each hydrogen on an anion near its face. That potential, with D3's dispersion, laid the sheet on the film and set the stack's height. Then r²SCAN+rVV10 relaxed its atoms for up to about eight steps at Γ, and r²SCAN at one other k-point lined up the sheet and the film's middle by the potentials at their atoms. The insulator's edges are medians over 6 cells of the glass alone, which PET-MAD quenched and r²SCAN relaxed. They are from PBE0 with 1/ε∞ of exact exchange, in one snapshot of PET-MAD's zero-point and 300 K vibrations. The sheet is cut from the 2H crystal, as r²SCAN+rVV10 relaxes that. Its edges are the free sheet's in HSE06, each moved as spin–orbit coupling moves r²SCAN's. The code is our DFT code, but for the crystal, the spin–orbit shifts and the glass's ε∞, which are VASP's.", "check_against_measurements": {"summary": "This method failed its check, against 20 barriers for holes by photoemission on MoS₂ and WS₂ of one or more layers. A change of insulator was 1.31 eV off (root mean square), where 0.5 was allowed and predicting no change gives 1.28. The values were 1.0 eV off, and the worst, one each of TiO₂ and ZnO, 2.5 eV. Three changes of channel on silica were 0.95 eV off, against 0.57. Six conduction edges by internal photoemission were from 0.4 eV too low to 1.4 eV too high. These figures are from before hydrogen was tethered to the anions in the melt. The channel's gap, which the barrier for electrons subtracts, is unchecked, as are the density, the permittivity and the bonds.", "properties": {}}, "caveats": ["The barriers rest on the dipoles of the film's faces, which the potential and the assumed amount of hydrogen set, and the standard errors leave that out. The potential feels no long-range field, and nothing keeps a film unpolarised. So a stack's barriers are for the film's middle, between faces whose own can differ by 2 eV. An insulator that is grown on a sheet may meet it quite differently, and its screening of the sheet's gap isn't included.", "A stack has a gap if r²SCAN gives it over 0.3 eV at its one k-point. The others are averaged in, and the mean is unsound if they are the majority.", "By our own rule, a cell is partly crystallised if its cations' strongest Bragg peak is over half a perfect crystal's. Glassy ones have 0.15 to 0.4 of it, and some lie between.", "The hybrid's gaps of these glasses can miss those of real films by about 2 eV either way. Silica's is 9.9 eV against a measured 8.9 (Afanas'ev and Stesmans, 2000).", "The quick quench leaves defects in some films, such as molecules of water, or silicon with under four anions."], "this_stack": {"electron_barrier_ev": 2.601, "hole_barrier_ev": 1.71, "r2scan_gap_at_one_k_point_ev": 1.305}, "mean_of_all_stacks": {"electron_barrier_ev": 2.762, "hole_barrier_ev": 1.548, "percent_with_a_gap": 100.0}, "partly_crystallised": false, "strongest_bragg_peak_of_the_cations": 0.193, "closest_pair_across_without_hydrogen": {"atoms": "S–O", "angstrom": 3.04}, "hydrogens_on_no_anion": 0, "oxygens_with_two_or_more_hydrogens": 0, "quench_ps": 14.7, "structure_from_learned_potential": {"lattice_angstrom": [[11.0, 0.0, 0.0], [-5.5, 9.526, 0.0], [0.0, 0.0, 26.01]], "sites_fractional": [["Mo", 0.1717, 0.656, 0.0587], ["S", 0.8392, 0.3224, 0.9992], ["S", 0.84, 0.3241, 0.1183], ["Mo", 0.3394, 0.9901, 0.0594], ["S", 0.0062, 0.6569, 0.9988], ["S", 0.0055, 0.6564, 0.1184], ["Mo", 0.1715, 0.1554, 0.0595], ["S", 0.8406, 0.8242, 0.9985], ["S", 0.8384, 0.8223, 0.1182], ["Mo", 0.338, 0.4881, 0.0579], ["S", 0.006, 0.1563, 0.9993], ["S", 0.0049, 0.156, 0.1188], ["Mo", 0.5058, 0.8228, 0.0583], ["S", 0.1712, 0.4893, 0.9987], ["S", 0.1733, 0.4904, 0.1184], ["Mo", 0.5066, 0.3232, 0.0595], ["S", 0.1723, 0.9901, 0.9997], ["S", 0.1715, 0.9889, 0.1191], ["Mo", 0.6741, 0.6561, 0.0575], ["S", 0.3381, 0.3196, 0.9997], ["S", 0.3388, 0.3235, 0.1187], ["Mo", 0.8393, 0.9894, 0.0588], ["S", 0.5059, 0.6565, 0.9983], ["S", 0.5071, 0.6538, 0.1162], ["Mo", 0.6732, 0.1564, 0.0594], ["S", 0.3384, 0.823, 0.9992], ["S", 0.3386, 0.8225, 0.1186], ["Mo", 0.8393, 0.4899, 0.0584], ["S", 0.5079, 0.158, 0.0004], ["S", 0.5065, 0.1568, 0.1194], ["Mo", 0.0055, 0.8225, 0.0588], ["S", 0.6721, 0.4881, 0.9986], ["S", 0.6736, 0.4915, 0.1183], ["Mo", 0.0059, 0.3229, 0.0589], ["S", 0.6731, 0.9905, 0.9991], ["S", 0.6724, 0.9885, 0.1187], ["Mg", 0.0825, 0.6439, 0.4978], ["Mg", 0.1633, 0.1607, 0.5931], ["Mg", 0.7262, 0.7243, 0.7801], ["Al", 0.8274, 0.8292, 0.456], ["O", 0.2268, 0.7988, 0.4478], ["O", 0.1283, 0.6758, 0.3574], ["O", 0.5382, 0.6918, 0.7864], ["Mg", 0.7333, 0.7982, 0.5575], ["Al", 0.7248, 0.353, 0.395], ["O", 0.8151, 0.4017, 0.7308], ["Al", 0.7543, 0.5317, 0.4914], ["Mg", 0.5116, 0.1504, 0.8484], ["O", 0.2951, 0.4524, 0.7982], ["O", 0.3132, 0.7033, 0.8371], ["Mg", 0.1545, 0.3204, 0.3143], ["O", 0.2209, 0.6094, 0.5328], ["Mg", 0.6078, 0.8572, 0.2642], ["Mg", 0.1787, 0.0605, 0.3272], ["O", 0.7284, 0.2766, 0.6249], ["Mg", 0.7616, 0.2046, 0.2861], ["O", 0.559, 0.8843, 0.4169], ["O", 0.7719, 0.858, 0.2912], ["Mg", 0.3531, 0.7859, 0.39], ["Al", 0.3106, 0.9359, 0.6071], ["O", 0.4222, 0.6009, 0.6678], ["Al", 0.4054, 0.4906, 0.6146], ["Mg", 0.6624, 0.6031, 0.6548], ["Al", 0.1762, 0.0178, 0.6739], ["Mg", 0.3117, 0.3056, 0.8442], ["O", 0.7451, 0.8039, 0.638], ["O", 0.66, 0.5664, 0.7279], ["O", 0.2796, 0.5792, 0.4047], ["O", 0.0579, 0.3639, 0.7463], ["O", 0.0371, 0.3648, 0.3579], ["O", 0.8615, 0.1101, 0.6905], ["O", 0.5353, 0.5604, 0.3998], ["Mg", 0.3208, 0.673, 0.2724], ["Al", 0.6669, 0.1197, 0.59], ["Mg", 0.1639, 0.5479, 0.7908], ["O", 0.7897, 0.5082, 0.4281], ["O", 0.9718, 0.1512, 0.5943], ["O", 0.4261, 0.241, 0.8119], ["Mg", 0.9508, 0.1261, 0.515], ["O", 0.0145, 0.329, 0.5279], ["O", 0.8044, 0.6529, 0.8361], ["O", 0.8484, 0.9267, 0.7725], ["O", 0.9185, 0.6282, 0.277], ["Al", 0.1018, 0.5261, 0.3887], ["O", 0.4636, 0.7291, 0.2202], ["O", 0.1646, 0.8541, 0.6551], ["Al", 0.3421, 0.9119, 0.4932], ["Mg", 0.8413, 0.3444, 0.7997], ["O", 0.2414, 0.7984, 0.2657], ["O", 0.4097, 0.9893, 0.3606], ["O", 0.9994, 0.1757, 0.4388], ["O", 0.309, 0.3912, 0.4647], ["Mg", 0.2889, 0.8624, 0.8485], ["O", 0.2173, 0.8926, 0.5432], ["O", 0.7069, 0.1671, 0.524], ["Al", 0.7742, 0.4637, 0.2847], ["O", 0.4645, 0.8703, 0.5177], ["Al", 0.8614, 0.0105, 0.6384], ["O", 0.6901, 0.979, 0.6064], ["O", 0.4455, 0.9837, 0.7966], ["O", 0.4737, 0.7701, 0.3259], ["O", 0.5875, 0.3946, 0.51], ["O", 0.0452, 0.8562, 0.332], ["O", 0.2068, 0.0192, 0.7392], ["Mg", 0.9059, 0.3113, 0.6954], ["Mg", 0.8302, 0.7262, 0.3137], ["Al", 0.0887, 0.7375, 0.3005], ["Mg", 0.8683, 0.3461, 0.492], ["O", 0.0314, 0.4876, 0.4495], ["O", 0.5844, 0.9278, 0.7204], ["O", 0.7898, 0.9373, 0.4974], ["Al", 0.407, 0.1113, 0.4031], ["O", 0.3335, 0.3632, 0.3506], ["Al", 0.0636, 0.3412, 0.5919], ["O", 0.5369, 0.2883, 0.386], ["Mg", 0.5017, 0.5108, 0.5002], ["O", 0.8005, 0.0964, 0.3472], ["O", 0.7789, 0.3538, 0.3321], ["Mg", 0.415, 0.606, 0.8461], ["Mg", 0.1732, 0.4547, 0.4859], ["O", 0.736, 0.1468, 0.7732], ["Mg", 0.6418, 0.9889, 0.4795], ["Al", 0.8145, 0.5516, 0.7171], ["O", 0.0189, 0.9962, 0.6536], ["O", 0.2476, 0.6969, 0.7334], ["Mg", 0.4331, 0.7936, 0.7736], ["O", 0.2326, 0.0757, 0.4015], ["O", 0.7114, 0.6702, 0.4919], ["O", 0.3093, 0.301, 0.7229], ["O", 0.8093, 0.8492, 0.3888], ["Mg", 0.5456, 0.2073, 0.5223], ["O", 0.7527, 0.341, 0.2365], ["O", 0.4924, 0.1637, 0.7125], ["O", 0.6561, 0.5153, 0.3102], ["Al", 0.3841, 0.7221, 0.5569], ["O", 0.3326, 0.1203, 0.2783], ["Mg", 0.9476, 0.7945, 0.6347], ["Mg", 0.5975, 0.754, 0.3782], ["O", 0.1274, 0.0966, 0.52], ["O", 0.9957, 0.8423, 0.4624], ["Al", 0.875, 0.9864, 0.3364], ["Al", 0.0696, 0.916, 0.5234], ["Al", 0.9673, 0.6705, 0.8143], ["Al", 0.9101, 0.2227, 0.3949], ["Mg", 0.8709, 0.4691, 0.6059], ["Al", 0.3512, 0.4726, 0.4037], ["O", 0.5955, 0.0292, 0.2763], ["O", 0.4806, 0.6268, 0.5618], ["Mg", 0.0479, 0.9795, 0.7928], ["Mg", 0.5882, 0.9877, 0.3527], ["O", 0.4217, 0.4657, 0.8888], ["O", 0.1111, 0.8406, 0.8215], ["O", 0.038, 0.4498, 0.635], ["O", 0.8389, 0.5945, 0.6496], ["Mg", 0.5549, 0.8223, 0.6548], ["Mg", 0.1106, 0.8466, 0.4031], ["Mg", 0.4516, 0.5189, 0.7402], ["Al", 0.3671, 0.1878, 0.7502], ["O", 0.5209, 0.4285, 0.6236], ["Mg", 0.2322, 0.6194, 0.6656], ["O", 0.4855, 0.0804, 0.5881], ["O", 0.9923, 0.5301, 0.8224], ["Mg", 0.3989, 0.9847, 0.2808], ["O", 0.205, 0.4667, 0.2638], ["Mg", 0.1787, 0.1797, 0.4499], ["O", 0.7063, 0.294, 0.8582], ["O", 0.9303, 0.8282, 0.5639], ["Al", 0.7738, 0.0207, 0.7462], ["O", 0.436, 0.082, 0.4677], ["Mg", 0.519, 0.2474, 0.6414], ["Al", 0.5212, 0.4269, 0.3549], ["Al", 0.5642, 0.0725, 0.7463], ["O", 0.362, 0.7927, 0.617], ["O", 0.1318, 0.1745, 0.8101], ["O", 0.7741, 0.2405, 0.4257], ["Al", 0.1708, 0.3024, 0.7628], ["O", 0.9505, 0.7032, 0.7467], ["Mg", 0.1608, 0.813, 0.7374], ["O", 0.8853, 0.5237, 0.53], ["O", 0.2968, 0.1118, 0.6257], ["O", 0.0436, 0.1179, 0.3194], ["O", 0.3783, 0.0161, 0.8963], ["O", 0.2353, 0.3663, 0.5971], ["H", 0.7689, 0.3565, 0.2002], ["H", 0.2215, 0.4524, 0.2285], ["H", 0.3297, 0.1613, 0.2461], ["H", 0.4495, 0.7447, 0.1851], ["H", 0.7488, 0.3289, 0.891], ["H", 0.4623, 0.4711, 0.9217], ["H", 0.3427, 0.0254, 0.9285], ["H", 0.742, 0.5686, 0.8546]]}, "structure_after_r2scan": {"lattice_angstrom": [[11.0, 0.0, 0.0], [-5.5, 9.526, 0.0], [0.0, 0.0, 26.01]], "sites_fractional": [["Mo", 0.2094, 0.6553, 0.061], ["S", 0.8767, 0.3219, 0.0014], ["S", 0.8773, 0.3224, 0.1212], ["Mo", 0.3768, 0.99, 0.0613], ["S", 0.0429, 0.6557, 0.0011], ["S", 0.0434, 0.655, 0.1216], ["Mo", 0.2093, 0.1554, 0.0623], ["S", 0.8772, 0.8229, 0.0014], ["S", 0.8762, 0.8217, 0.1217], ["Mo", 0.377, 0.4892, 0.0614], ["S", 0.0436, 0.1555, 0.0017], ["S", 0.0427, 0.1558, 0.122], ["Mo", 0.5432, 0.822, 0.061], ["S", 0.2103, 0.4887, 0.0011], ["S", 0.2108, 0.4898, 0.1214], ["Mo", 0.5437, 0.322, 0.0621], ["S", 0.2085, 0.9893, 0.0023], ["S", 0.2098, 0.9884, 0.122], ["Mo", 0.7103, 0.6559, 0.0611], ["S", 0.3764, 0.3205, 0.0024], ["S", 0.3768, 0.3229, 0.1221], ["Mo", 0.8766, 0.9888, 0.0617], ["S", 0.5435, 0.6556, 0.001], ["S", 0.5444, 0.6557, 0.1209], ["Mo", 0.7097, 0.1552, 0.0617], ["S", 0.3763, 0.8229, 0.0009], ["S", 0.3758, 0.8229, 0.1201], ["Mo", 0.877, 0.4892, 0.0613], ["S", 0.5444, 0.1567, 0.0017], ["S", 0.5431, 0.155, 0.122], ["Mo", 0.0428, 0.8216, 0.0618], ["S", 0.7095, 0.488, 0.0013], ["S", 0.7108, 0.4901, 0.1215], ["Mo", 0.044, 0.3225, 0.0615], ["S", 0.7105, 0.9893, 0.0014], ["S", 0.7089, 0.9877, 0.1217], ["Mg", 0.069, 0.6425, 0.4942], ["Mg", 0.1528, 0.1624, 0.5936], ["Mg", 0.7142, 0.7253, 0.7803], ["Al", 0.8177, 0.83, 0.456], ["O", 0.215, 0.7982, 0.4436], ["O", 0.147, 0.6587, 0.3436], ["O", 0.5262, 0.6918, 0.7872], ["Mg", 0.7254, 0.801, 0.5575], ["Al", 0.7198, 0.3525, 0.3935], ["O", 0.8057, 0.4026, 0.7304], ["Al", 0.7435, 0.5306, 0.4893], ["Mg", 0.5068, 0.1524, 0.8468], ["O", 0.2814, 0.453, 0.7991], ["O", 0.3024, 0.7063, 0.8379], ["Mg", 0.1484, 0.313, 0.3126], ["O", 0.2103, 0.6139, 0.5301], ["Mg", 0.5926, 0.8456, 0.2645], ["Mg", 0.1736, 0.0564, 0.3252], ["O", 0.7216, 0.2785, 0.6246], ["Mg", 0.756, 0.2011, 0.2849], ["O", 0.552, 0.8847, 0.4161], ["O", 0.7624, 0.8516, 0.2903], ["Mg", 0.3452, 0.7823, 0.3885], ["Al", 0.3019, 0.9386, 0.6057], ["O", 0.4121, 0.6023, 0.6682], ["Al", 0.3945, 0.4917, 0.6151], ["Mg", 0.6519, 0.6042, 0.655], ["Al", 0.1673, 0.0187, 0.6734], ["Mg", 0.2998, 0.3067, 0.8442], ["O", 0.7363, 0.8056, 0.6387], ["O", 0.6502, 0.5676, 0.7283], ["O", 0.274, 0.5751, 0.4076], ["O", 0.0403, 0.3613, 0.7489], ["O", 0.0328, 0.3562, 0.3569], ["O", 0.8506, 0.1118, 0.691], ["O", 0.5302, 0.5593, 0.3976], ["Mg", 0.3, 0.6683, 0.2779], ["Al", 0.6595, 0.1221, 0.5893], ["Mg", 0.1518, 0.5496, 0.7914], ["O", 0.78, 0.5082, 0.4259], ["O", 0.9614, 0.1541, 0.5938], ["O", 0.4148, 0.241, 0.8127], ["Mg", 0.9423, 0.1265, 0.5144], ["O", 0.0097, 0.3315, 0.5254], ["O", 0.7922, 0.6525, 0.8366], ["O", 0.8362, 0.9271, 0.7728], ["O", 0.9141, 0.6276, 0.2757], ["Al", 0.0994, 0.5199, 0.3854], ["O", 0.4423, 0.7137, 0.2214], ["O", 0.1557, 0.8552, 0.6546], ["Al", 0.3305, 0.908, 0.4908], ["Mg", 0.837, 0.345, 0.7984], ["O", 0.2362, 0.8064, 0.2595], ["O", 0.4017, 0.9897, 0.3582], ["O", 0.9894, 0.1689, 0.4378], ["O", 0.3031, 0.3892, 0.4648], ["Mg", 0.2788, 0.8666, 0.8479], ["O", 0.2096, 0.8943, 0.5415], ["O", 0.6995, 0.1686, 0.5231], ["Al", 0.77, 0.4625, 0.2836], ["O", 0.4538, 0.8693, 0.5161], ["Al", 0.8521, 0.0141, 0.6383], ["O", 0.6816, 0.9808, 0.6059], ["O", 0.4329, 0.9843, 0.7956], ["O", 0.4654, 0.7683, 0.3264], ["O", 0.5786, 0.3925, 0.5088], ["O", 0.0456, 0.849, 0.3337], ["O", 0.1959, 0.0197, 0.739], ["Mg", 0.8958, 0.3137, 0.6935], ["Mg", 0.824, 0.7223, 0.3147], ["Al", 0.0872, 0.7362, 0.2976], ["Mg", 0.8608, 0.3462, 0.4905], ["O", 0.0221, 0.4882, 0.4452], ["O", 0.5728, 0.9283, 0.7198], ["O", 0.7803, 0.9376, 0.4971], ["Al", 0.4012, 0.1121, 0.4014], ["O", 0.3276, 0.3611, 0.3498], ["Al", 0.0545, 0.3439, 0.5902], ["O", 0.532, 0.2871, 0.384], ["Mg", 0.4912, 0.5079, 0.5029], ["O", 0.7936, 0.0939, 0.3456], ["O", 0.7751, 0.3522, 0.3306], ["Mg", 0.4019, 0.6066, 0.8463], ["Mg", 0.1688, 0.4606, 0.4833], ["O", 0.7214, 0.1443, 0.7746], ["Mg", 0.6325, 0.989, 0.479], ["Al", 0.8047, 0.5524, 0.717], ["O", 0.0104, 0.0001, 0.6537], ["O", 0.2368, 0.6964, 0.7336], ["Mg", 0.4225, 0.7947, 0.7735], ["O", 0.2269, 0.079, 0.4003], ["O", 0.7013, 0.6696, 0.4912], ["O", 0.2968, 0.3022, 0.7242], ["O", 0.8043, 0.8487, 0.3879], ["Mg", 0.5357, 0.2049, 0.5207], ["O", 0.7471, 0.339, 0.2351], ["O", 0.481, 0.1653, 0.7124], ["O", 0.6507, 0.5125, 0.3084], ["Al", 0.3727, 0.7226, 0.5558], ["O", 0.3299, 0.1248, 0.2768], ["Mg", 0.9355, 0.7969, 0.6355], ["Mg", 0.59, 0.7529, 0.3784], ["O", 0.1191, 0.098, 0.5204], ["O", 0.9865, 0.8452, 0.4636], ["Al", 0.8662, 0.9832, 0.3346], ["Al", 0.0609, 0.9177, 0.5246], ["Al", 0.9569, 0.6731, 0.8147], ["Al", 0.9023, 0.2185, 0.3942], ["Mg", 0.861, 0.4717, 0.6046], ["Al", 0.347, 0.4696, 0.4036], ["O", 0.5893, 0.0251, 0.2739], ["O", 0.4683, 0.6267, 0.5621], ["Mg", 0.0359, 0.9802, 0.7926], ["Mg", 0.5805, 0.9868, 0.3518], ["O", 0.3989, 0.4638, 0.892], ["O", 0.0982, 0.8437, 0.8237], ["O", 0.0294, 0.4524, 0.6338], ["O", 0.8289, 0.5959, 0.6497], ["Mg", 0.5458, 0.8248, 0.6536], ["Mg", 0.1051, 0.8651, 0.4057], ["Mg", 0.4398, 0.5198, 0.7403], ["Al", 0.3554, 0.1884, 0.7506], ["O", 0.511, 0.4303, 0.6231], ["Mg", 0.223, 0.6226, 0.6649], ["O", 0.4776, 0.0818, 0.5876], ["O", 0.9815, 0.5327, 0.8236], ["Mg", 0.3947, 0.9876, 0.2786], ["O", 0.1999, 0.4618, 0.2628], ["Mg", 0.1711, 0.1801, 0.4503], ["O", 0.7011, 0.2954, 0.8577], ["O", 0.9211, 0.8302, 0.5646], ["Al", 0.7623, 0.0217, 0.7463], ["O", 0.4271, 0.0788, 0.4657], ["Mg", 0.5103, 0.2487, 0.6405], ["Al", 0.5157, 0.4257, 0.3534], ["Al", 0.5526, 0.0731, 0.7454], ["O", 0.3523, 0.7939, 0.616], ["O", 0.1201, 0.1746, 0.8109], ["O", 0.767, 0.2387, 0.4241], ["Al", 0.1568, 0.3028, 0.7638], ["O", 0.9416, 0.7042, 0.7469], ["Mg", 0.1507, 0.8132, 0.7358], ["O", 0.8752, 0.5231, 0.5278], ["O", 0.2872, 0.1119, 0.6249], ["O", 0.0354, 0.1088, 0.3159], ["O", 0.3792, 0.0182, 0.8975], ["O", 0.2255, 0.3683, 0.597], ["H", 0.7608, 0.3569, 0.199], ["H", 0.2473, 0.4643, 0.2314], ["H", 0.3283, 0.1699, 0.2455], ["H", 0.4166, 0.7486, 0.192], ["H", 0.7426, 0.3463, 0.8888], ["H", 0.4581, 0.4722, 0.9202], ["H", 0.3307, 0.0364, 0.9242], ["H", 0.7275, 0.561, 0.8502]]}, "definitions": "The barrier for holes is the channel's valence edge less the insulator's, and that for electrons is the insulator's conduction edge less the channel's. By our own rule, the glass's valence edge passes over one filled level for every 20 anions, which in oxides usually puts it 0.2 to 0.7 eV under the highest, and with nitrogen can put it further. Its conduction edge passes over up to as many empty levels that are spread over fewer than ten atoms.", "run_times": ["r²SCAN and HSE06 on the channel in our DFT code, 2 runs (3 to 12 atoms): 8 to 30 s each on 16 vCPUs (AMD EPYC, Intel Xeon).", "melt, quench and vibrations of the glass with PET-MAD, 6 runs (132 atoms): 1,480 to 3,333 s each on 4 vCPUs (AMD EPYC, Intel Xeon).", "r²SCAN relaxation of the glass in our DFT code, 6 runs (132 atoms): 103 to 296 s each on 16 vCPUs (AMD EPYC).", "levels of the glass in our DFT code, once with HSE06 and twice with dielectric-dependent PBE0, 6 runs (132 atoms): 271 to 443 s each on 16 vCPUs (AMD EPYC).", "melt and quench of the film with PET-MAD, 16 runs (155 atoms): 2,309 to 3,369 s each on 4 vCPUs (AMD EPYC).", "relaxation of the sheet on the film with PET-MAD and D3, 16 runs (191 atoms): 580 to 854 s each on 4 vCPUs (AMD EPYC).", "r²SCAN+rVV10 relaxation of the stack in our DFT code, 16 runs (191 atoms): 63 to 221 s each on 16 vCPUs (AMD EPYC, Intel Xeon)."]}